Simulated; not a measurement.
{"formula": "C26H22MnN12", "space_group": "P-1", "property": "electric field gradients and quadrupole couplings", "method": {"name": "r²SCAN+rVV10", "program": "dft", "known_error": "In our tests on 74 crystals, none a known magnet or with a U, 83 quadrupole couplings lay typically 10% from the measured ones, but small ones can be far off, and in four salts with nearly degenerate d orbitals Fe's Mössbauer splittings were mostly 1.6 to 3 times too large."}, "notes": ["The gradients are for atoms at rest. Vzz is the tensor's principal value of largest size. A coupling is the size of eQVzz/h, for the isotope's tabulated quadrupole moment Q (Stone, IAEA, INDC(NDS)-0833, 2021). A site's number counts its element's sites in the structure's order.", "The gradients are those of the magnetic state, whose order, uneven filling of the orbitals or slight distortion can give a site a gradient or an asymmetry that the structure's symmetry forbids. Where it makes a site's atoms differ, the largest is given. An NQR line leaves out the hyperfine field of that order, which would split it.", "Our tests had no ²H, and no ¹⁴N in a molecule. Where water or a CH₃, NH₃ or NH₄ group turns, a measured coupling is an average, and can be far smaller.", "The remaining notes are on the crystal's structure and ground state.", "r²SCAN makes azides too stable beside N₂. So an azide can seem stable though the real one would release energy by giving off N₂.", "Without a U, the gap in r²SCAN+rVV10 of a compound with moments on an open d shell can be several times too narrow.", "r²SCAN+rVV10 can choose the wrong magnetic order, or give one to a crystal that really has none."], "caution": "Some of these results are doubtful; see the notes after them.", "structure": {"cell": {"a": 8.062, "b": 8.506, "c": 10.467, "alpha": 65.87, "beta": 84.05, "gamma": 70.5}, "sites": [["Mn", "1a", 0, 0, 0], ["C", "2i", 0.1121, 0.2085, 0.6149], ["C", "2i", 0.129, 0.0243, 0.6808], ["C", "2i", 0.1259, 0.7571, 0.8205], ["C", "2i", 0.1649, 0.2721, 0.4777], ["C", "2i", 0.1949, 0.9107, 0.6074], ["C", "2i", 0.2308, 0.1571, 0.406], ["C", "2i", 0.2469, 0.9738, 0.47], ["C", "2i", 0.2458, 0.5745, 0.6775], ["C", "2i", 0.2964, 0.6178, 0.1527], ["C", "2i", 0.3605, 0.8475, 0.1765], ["C", "2i", 0.4259, 0.45, 0.7408], ["C", "2i", 0.4576, 0.4931, 0.2137], ["C", "2i", 0.4781, 0.2687, 0.7579], ["N", "2i", 0.0884, 0.9229, 0.8149], ["N", "2i", 0.1173, 0.2168, 0.921], ["N", "2i", 0.1782, 0.2753, 0.9832], ["N", "2i", 0.1897, 0.7414, 0.6997], ["N", "2i", 0.2383, 0.3345, 0.0429], ["N", "2i", 0.248, 0.7933, 0.1317], ["H", "2i", 0.0621, 0.2955, 0.6716], ["H", "2i", 0.1131, 0.64, 0.91], ["H", "2i", 0.1553, 0.4144, 0.4239], ["H", "2i", 0.1498, 0.5029, 0.7227], ["H", "2i", 0.2026, 0.5753, 0.1188], ["H", "2i", 0.2411, 0.6103, 0.5647], ["H", "2i", 0.2668, 0.2128, 0.2978], ["H", "2i", 0.2966, 0.885, 0.4147], ["H", "2i", 0.3195, 0.9901, 0.1587], ["H", "2i", 0.3918, 0.2167, 0.7254], ["H", "2i", 0.4905, 0.3546, 0.2225]], "relaxed_in": "r²SCAN+rVV10", "starting_structure": "a measured one from the Crystallography Open Database"}, "values": {"sites": {"Mn": {"Vzz_1e21_V_per_m2": 1.41, "asymmetry": 0.91, "Vzz_axis": "at 68° to its shortest bond (to N)", "isotope": "55Mn", "quadrupole_coupling_size_MHz": 11.2, "highest_NQR_line_MHz": 3.02}, "C1": {"Vzz_1e21_V_per_m2": 2.63, "asymmetry": 0.21}, "C2": {"Vzz_1e21_V_per_m2": -2.19, "asymmetry": 0.3}, "C3": {"Vzz_1e21_V_per_m2": -2.71, "asymmetry": 0.37}, "C4": {"Vzz_1e21_V_per_m2": 2.45, "asymmetry": 0.15}, "C5": {"Vzz_1e21_V_per_m2": -2.72, "asymmetry": 0.18}, "C6": {"Vzz_1e21_V_per_m2": 2.84, "asymmetry": 0.11}, "C7": {"Vzz_1e21_V_per_m2": 2.18, "asymmetry": 0.34}, "C8": {"Vzz_1e21_V_per_m2": 3.19, "asymmetry": 0.32}, "C9": {"Vzz_1e21_V_per_m2": 3.3, "asymmetry": 0.74}, "C10": {"Vzz_1e21_V_per_m2": 3.07, "asymmetry": 0.71}, "C11": {"Vzz_1e21_V_per_m2": 3.47, "asymmetry": 0.42}, "C12": {"Vzz_1e21_V_per_m2": 2.78, "asymmetry": 0.09}, "C13": {"Vzz_1e21_V_per_m2": 2.72, "asymmetry": 0.08}, "N1": {"Vzz_1e21_V_per_m2": -5.68, "asymmetry": 0.5, "isotope": "14N", "quadrupole_coupling_size_MHz": 2.81, "highest_NQR_line_MHz": 2.46}, "N2": {"Vzz_1e21_V_per_m2": 5.34, "asymmetry": 0.08, "isotope": "14N", "quadrupole_coupling_size_MHz": 2.64, "highest_NQR_line_MHz": 2.03}, "N3": {"Vzz_1e21_V_per_m2": -1.04, "asymmetry": 0.28, "isotope": "14N", "quadrupole_coupling_size_MHz": 0.512, "highest_NQR_line_MHz": 0.42}, "N4": {"Vzz_1e21_V_per_m2": -6.53, "asymmetry": 0.16, "isotope": "14N", "quadrupole_coupling_size_MHz": 3.23, "highest_NQR_line_MHz": 2.55}, "N5": {"Vzz_1e21_V_per_m2": 2.72, "asymmetry": 0.39, "isotope": "14N", "quadrupole_coupling_size_MHz": 1.35, "highest_NQR_line_MHz": 1.14}, "N6": {"Vzz_1e21_V_per_m2": -7.77, "asymmetry": 0.23, "isotope": "14N", "quadrupole_coupling_size_MHz": 3.84, "highest_NQR_line_MHz": 3.1}, "H1": {"Vzz_1e21_V_per_m2": 2.88, "asymmetry": 0.05, "isotope": "2H", "quadrupole_coupling_size_MHz": 0.199, "highest_NQR_line_MHz": 0.152}, "H2": {"Vzz_1e21_V_per_m2": 2.75, "asymmetry": 0.11, "isotope": "2H", "quadrupole_coupling_size_MHz": 0.19, "highest_NQR_line_MHz": 0.147}, "H3": {"Vzz_1e21_V_per_m2": 2.9, "asymmetry": 0.07, "isotope": "2H", "quadrupole_coupling_size_MHz": 0.2, "highest_NQR_line_MHz": 0.154}, "H4": {"Vzz_1e21_V_per_m2": 2.6, "asymmetry": 0.07, "isotope": "2H", "quadrupole_coupling_size_MHz": 0.179, "highest_NQR_line_MHz": 0.138}, "H5": {"Vzz_1e21_V_per_m2": 2.78, "asymmetry": 0.06, "isotope": "2H", "quadrupole_coupling_size_MHz": 0.192, "highest_NQR_line_MHz": 0.147}, "H6": {"Vzz_1e21_V_per_m2": 2.69, "asymmetry": 0.08, "isotope": "2H", "quadrupole_coupling_size_MHz": 0.186, "highest_NQR_line_MHz": 0.143}, "H7": {"Vzz_1e21_V_per_m2": 2.78, "asymmetry": 0.07, "isotope": "2H", "quadrupole_coupling_size_MHz": 0.192, "highest_NQR_line_MHz": 0.148}, "H8": {"Vzz_1e21_V_per_m2": 2.91, "asymmetry": 0.08, "isotope": "2H", "quadrupole_coupling_size_MHz": 0.201, "highest_NQR_line_MHz": 0.155}, "H9": {"Vzz_1e21_V_per_m2": 2.79, "asymmetry": 0.08, "isotope": "2H", "quadrupole_coupling_size_MHz": 0.193, "highest_NQR_line_MHz": 0.148}, "H10": {"Vzz_1e21_V_per_m2": 2.82, "asymmetry": 0.08, "isotope": "2H", "quadrupole_coupling_size_MHz": 0.195, "highest_NQR_line_MHz": 0.15}, "H11": {"Vzz_1e21_V_per_m2": 2.87, "asymmetry": 0.07, "isotope": "2H", "quadrupole_coupling_size_MHz": 0.198, "highest_NQR_line_MHz": 0.152}}}, "ground_state": {"method": "r²SCAN+rVV10", "program": "dft", "energy_above_hull_meV_per_atom": 232, "magnetic_order": "ferromagnetic", "kind_of_order_is_decided_in_this_method": false}, "notes_on_the_results": {"notes": ["By Löwdin's projections, Mn's d orbitals hold 5.23 electrons, and dxy + dx²−y² − (dxz + dyz)/2 − dz² is +0.01, with z along the axis of Vzz. These counts move charge from anions to cations, so they compare only between sites with like neighbours, and to about 0.03 electron. A positive imbalance makes Vzz more positive, but uneven p orbitals, which aren't counted, often outweigh it.", "Where the asymmetry is near 1, Vzz's sign and axis say little.", "The remaining notes are on the crystal's structure and ground state.", "Its volume ends 5% smaller than in the measured structure from which it began. The calculation leaves out thermal and zero-point expansion.", "The magnetic order is undecided, since the lowest states are too close to rank with confidence. The spins lie 8.1 Å or more apart and hardly couple, so they would be paramagnetic at all but the lowest temperatures."]}, "run_times": {"this_property": ["r²SCAN+rVV10 single point with electric field gradients (61 atoms, 80 k-points, spin-polarised): 2.0 min on 16 vCPUs (AMD EPYC).", "r²SCAN+rVV10 single point (61 atoms, 80 k-points, spin-polarised): 2.4 min on 16 vCPUs (AMD EPYC).", "Together these used 69 vCPU-minutes."]}}